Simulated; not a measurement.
{"formula": "BiCmBr6", "space_group": "C2", "property": "Bader charges", "method": {"name": "r²SCAN+rVV10, with Bader's analysis of the density", "program": "our DFT code", "known_error": "In our tests on over 100 crystals, our DFT code's and VASP's mean charges of an element differed by 0.01 e in the median, and by about 0.3 e at most, in perchlorates, where our DFT code's match a calculation with all the electrons."}, "notes": ["A Bader charge is not an oxidation state: in a salt it's usually smaller, and in an alloy it also counts how the atoms share the space.", "Our own script averages the atoms' charges, and gives any maximum of the density on a bond between two like atoms of a non-metal or metalloid to those atoms.", "The values leave out spin–orbit coupling.", "The remaining notes are on the crystal's structure and ground state.", "Nearly all the compounds of Cm from which the hull is built are copies of like elements' compounds, so a missing competing phase is likelier than usual.", "Without spin–orbit coupling, the gap in r²SCAN+rVV10 of a compound of Pb, Bi or Po can be far wider than the real one, as it is in PbTe and Bi₂Te₃.", "With spin–orbit coupling a gap in r²SCAN+rVV10 is usually too narrow, so it needn't be nearer the real one than the gap without.", "r²SCAN+rVV10 can choose the wrong magnetic order, or give one to a crystal that really has none."], "caution": "The crystal's structure or ground state is in some doubt; see the notes after the results.", "structure": {"cell": {"a": 7.211, "b": 12.462, "c": 6.784, "beta": 110.62}, "sites": [["Bi", "2a", 0, 0, 0], ["Cm", "2a", 0, 0.3327, 0], ["Br", "4c", 0.2389, 0.1667, 0.2593], ["Br", "4c", 0.2451, 0.3369, 0.747], ["Br", "4c", 0.2457, 0.9953, 0.7471]], "relaxed_in": "r²SCAN+rVV10", "starting_structure": "a guess, made by putting other elements into another crystal's structure, with its cell estimated from like compounds, by learned potentials and a fit to DFT's volumes"}, "values": {"mean_charges_e": {"Bi": 1.52, "Cm": 1.93, "Br": -0.58}, "mean_basin_volumes_Å3": {"Bi": 21.7, "Cm": 20.1, "Br": 39.8}}, "ground_state": {"method": "r²SCAN+rVV10", "program": "our DFT code", "energy_above_hull_meV_per_atom": 26, "magnetic_order": "ferromagnetic", "kind_of_order_is_decided_in_this_method": false}, "notes_on_the_results": {"notes": ["The remaining notes are on the crystal's structure and ground state.", "The magnetic order is undecided, since the lowest states are too close to rank with confidence.", "The gap depends on the order: in r²SCAN+rVV10 and on the same k-points, another state, with opposed spins and no net moment, has a gap that is 0.06 eV wider."]}, "run_times": {"this_property": ["Our DFT code, r²SCAN+rVV10 single point with Bader charges (8 atoms, 150 k-points, spin-polarised): 55 s on 16 vCPUs (Intel Xeon)."]}}